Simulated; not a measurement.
{"formula": "Sc2IrCuGa4", "space_group": "Amm2", "property": "plasma frequency and Fermi velocity", "method": {"name": "r²SCAN", "program": "The DFT code and BoltzTraP2 26.3.1", "known_error": "In our tests on 28 metals, its plasma frequencies missed the measured ones by 13% in the median and were mostly too high, most of all in the magnets Fe and FeSn, at 1.7 and 2.6 times the measured."}, "notes": ["BoltzTraP2 interpolated the bands from 684 irreducible k-points. The sums over the Fermi surface are at 300 K, without spin–orbit coupling. The plasma frequency is Drude's, unscreened. All electrons are taken to have one mean free path λ, which isn't calculated. Correlations that make electrons heavier are left out."], "values": {"plasma_frequency_eV": 3.81, "rms_fermi_velocity_1e5_m_per_s": 5.04, "resistivity_times_mean_free_path_1e-16_ohm_m2": 18.1, "lowest_plasma_frequency_eV": 2.89, "highest_plasma_frequency_eV": 4.89, "resistivity_times_mean_free_path_along_best_axis_1e-16_ohm_m2": 11.5, "resistivity_times_mean_free_path_along_worst_axis_1e-16_ohm_m2": 29.2}, "structure": {"cell": {"a": 6.508, "b": 4.119, "c": 9.703}, "sites": [["Sc", "2a", 0, 0, 0], ["Sc", "2b", 0.5, 0, 0.161], ["Ir", "2a", 0, 0, 0.2865], ["Cu", "2b", 0.5, 0, 0.8765], ["Ga", "4c", 0.205, 0, 0.7125], ["Ga", "4c", 0.3057, 0, 0.4494]], "relaxed_in": "r²SCAN", "starting_structure": "a calculated one from the Open Quantum Materials Database"}, "ground_state": {"method": "r²SCAN", "program": "dft", "energy_above_hull_meV_per_atom": 2, "magnetic_order": "none"}, "notes_on_the_results": {"notes": ["The plasma frequency is 4.89 eV along b, 3.35 along c and 2.89 along a, with a root mean square of 3.81. On their own k-mesh, these sums have 0.36 states per eV and atom at the Fermi level.", "The resistivity times λ is 11.5 × 10⁻¹⁶ Ω m² along b, 22.2 along c and 29.2 along a, with a harmonic mean of 18.1."]}, "run_times": {"this_property": ["r²SCAN single point with band energies (8 atoms, 320 k-points, bands at 108 k-points): 25 s on 4 vCPUs (AMD EPYC).", "r²SCAN single point with band energies, 4 runs (8 atoms, 320 k-points): from 13 s (bands at 285 k-points) to 24 s (bands at 684 k-points) on 16 vCPUs (AMD EPYC), summing to 71 s.", "BoltzTraP2, band interpolation and Boltzmann transport, 3 runs (8 atoms, 6 bands): from 4 s (108 irreducible k-points) to 6 s (684 irreducible k-points) on 4 vCPUs (Intel Xeon), summing to 15 s.", "Together these used 22 vCPU-minutes."]}}